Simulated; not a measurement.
{"formula": "Ti2Ge", "space_group": "I4/mmm", "property": "orbital make-up of the electronic states", "method": {"name": "r²SCAN, with Löwdin's projections of the states", "program": "our DFT code", "known_error": "In our tests on 61 crystals, our DFT code and VASP agreed within 0.05 eV on a centre and 1 point on a share nine times in ten, but another choice of orbitals often changes a share by 10 to 60% of itself, and typically moves a centre by 0.1 eV, or by 0.3 for an early metal's d and 0.7 for a metal's p."}, "notes": ["Our DFT code projects the states on free atoms' orbitals, made orthogonal by Löwdin's method, and our own script averages over energy, so counts and shares are approximate.", "A shell's centre is the mean energy of the middle 80% of its filled states, over all its element's atoms, and its marks are the means around their 10% and 90% points. Its count includes its share of the bonds, so a formally empty shell has one too.", "Energies are from the Fermi level, and states are counted down to −17 eV. A shell may have gaps between its marks, so its centre is a mean and needn't be a level. Weight in a distant band can pull a mark far out, and the centre too.", "Densities of states are of both spins, and are converged to about 5%, except beside narrow peaks and in dips. Those at the Fermi level are averaged over about 0.1 eV, so beside a steep edge they take in its tail.", "The rest of the states lies in shells that aren't named, such as most elements' outer s, or in no orbital, as between the atoms. Most metals' empty p shells aren't projected on, so their neighbours' counts and shares take in part of that weight.", "The remaining notes are on the crystal's structure and ground state.", "r²SCAN can give a metal moments that are too large, or that the real one lacks, and can choose the wrong order."], "caution": "The crystal's structure or ground state is in some doubt; see the notes after the results.", "structure": {"cell": {"a": 3.694, "c": 14.324}, "sites": [["Ti", "4c", 0, 0.5, 0], ["Ti", "4e", 0, 0, 0.1776], ["Ge", "4e", 0, 0, 0.3611]], "relaxed_in": "r²SCAN", "starting_structure": "a calculated one from the Alexandria database"}, "values": {"filled_shells": {"Ti 3d": {"electrons_per_atom": 3.0, "centre_eV": -1.42, "lower_mark_eV": -4.1, "upper_mark_eV": -0.3}, "Ge 4s": {"electrons_per_atom": 1.4, "centre_eV": -9.0, "lower_mark_eV": -9.9, "upper_mark_eV": -6.7}, "Ge 4p": {"electrons_per_atom": 3.3, "centre_eV": -2.87, "lower_mark_eV": -4.5, "upper_mark_eV": -1.5}}, "states_at_the_fermi_level_per_eV_per_atom": 0.68, "mean_states_per_eV_per_atom_in_ranges_from_the_fermi_level": {"−1.5 to 0 eV": 0.88, "−0.3 to 0 eV": 0.93, "0 to 0.3 eV": 0.49, "0 to 1.5 eV": 0.72}, "shares_at_the_fermi_level_percent": {"Ti 3d": 87, "Ge 4p": 6, "the rest": 7}, "states_at_the_fermi_level_per_eV_per_atom_of_its_element": {"Ti 3d": 0.89, "Ge 4s": 0.006, "Ge 4p": 0.12}}, "ground_state": {"method": "r²SCAN", "program": "our DFT code", "energy_above_hull_meV_per_atom": 24, "magnetic_order": "antiferromagnetic"}, "notes_on_the_results": {"notes": ["Within 1.5 eV of the Fermi level the density of states, per eV and atom and averaged over about 0.1 eV, is highest (1.39) at −0.55 eV. It stays above half of that from −0.78 to −0.03 eV. Within 1.5 eV of the Fermi level it is lowest (0.42) at +0.30 eV.", "The remaining notes are on the crystal's structure and ground state.", "The crystal lies 24 meV per atom above another structure of this formula, one from Alexandria in space group P-62m.", "In its magnetic order, a distortion shifts atoms by up to 0.02 Å, which is averaged out in the structure that is given."]}, "run_times": {"this_property": ["Our DFT code, r²SCAN single point with density of states (24 atoms, 5×5×5 k-mesh, 9×9×9 k-mesh for the density of states, spin-polarised): 2.1 min on 16 vCPUs (AMD EPYC)."]}}